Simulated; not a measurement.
{"formula": "Na2CuInF7", "space_group": "Pnma", "property": "refractive index and optical absorption", "method": {"name": "r²SCAN by independent particles, moved to HSE06's gap, without excitons, local fields, phonons or spin–orbit coupling", "program": "dft", "known_error": "We have no test on magnets, and in our tests on 54 other crystals with direct gaps over 1.2 eV, it missed the refractive index measured below the gap by 3% on average."}, "notes": ["Spin–orbit coupling, which is left out, may change the gap and this spectrum.", "The onsets share the error of HSE06's gap. In our tests on 44 magnetic insulators of 3d metals, HSE06 missed the measured gap, mostly an edge of absorption, by 0.7 eV on average, and was usually too wide.", "Coordinates of k are in the reciprocal axes of the conventional cell.", "The remaining notes are on the crystal's structure and ground state.", "r²SCAN can choose the wrong magnetic order, or give one to a crystal that really has none."], "caution": "Some of these results are doubtful; see the notes after them.", "structure": {"cell": {"a": 10.341, "b": 7.21, "c": 7.636}, "sites": [["Na", "4a", 0, 0, 0], ["Na", "4c", 0.2377, 0.25, 0.2822], ["Cu", "4b", 0, 0, 0.5], ["In", "4c", 0.2237, 0.25, 0.7585], ["F", "4c", 0.0697, 0.25, 0.5092], ["F", "4c", 0.1413, 0.25, 0.0102], ["F", "4c", 0.3424, 0.25, 0.5421], ["F", "8d", 0.1236, -0.0029, 0.7386], ["F", "8d", 0.1372, 0.5494, 0.3452]], "relaxed_in": "r²SCAN", "starting_structure": "a calculated one from the Materials Project"}, "values": {"refractive_index_at_long_wavelengths": 1.42, "electronic_permittivity": 2.02, "refractive_index_at_589_nm": 1.43, "refractive_index_at_589_nm_by_polarisation": {"along a": 1.43, "along b": 1.45, "along c": 1.42}, "birefringence_at_long_wavelengths": 0.028, "birefringence_at_589_nm": 0.032, "abbe_number": 71, "onset_of_direct_absorption_at_1_per_μm_eV": 4.8, "onset_above_band_gap_eV": 0.06, "onset_of_direct_absorption_at_10_per_μm_eV": 4.84, "direct_absorption_at_589_nm_per_μm": 0, "efficiency_of_an_ideal_solar_cell_0.5_μm_thick_by_direct_absorption_percent": 0.0}, "ground_state": {"method": "r²SCAN", "program": "dft", "energy_above_hull_meV_per_atom": 2, "magnetic_order": "antiferromagnetic"}, "notes_on_the_results": {"notes": ["Every transition is moved up by 3.39 eV, which makes the least direct gap 4.80 eV, as in HSE06. The band gap in HSE06 is 4.74 eV, and without phonons nothing is absorbed between the two.", "The transition across r²SCAN's least direct gap, at the zone-boundary point k = (0, 0.5, 0), is forbidden or nearly so: its Kane energy 2|p|²/m is under 0.01 eV. No transition at that point up to 3.0 eV higher has a mean Kane energy of 1 eV. But absorption is strong just above that gap, so the transition across the least direct gap doesn't describe the edge.", "The polarisations' onsets lie close together: their spread, from where one reaches 1 per μm to where all do, is 0.02 eV.", "Up to 12 eV, the mean ε₂, smoothed by 0.1 eV, has 5 peaks, of which the lowest in energy and the most prominent are 0.25 at 5.6 eV, 0.52 at 6.2 eV, 0.54 at 8.6 eV and 0.94 at 11.3 eV.", "The shift exceeds the gap that it corrects, so the strength of the absorption near the edge is uncertain. Where that absorption is strong, the index is uncertain too, even at long wavelengths. In a magnet one shift for all transitions is crude, and those within an ion's own shell, which colour many such crystals, are missing.", "The remaining notes are on the crystal's structure and ground state.", "The crystal's relaxation moved far from the starting structure.", "Without a U, the gap in r²SCAN of a compound with moments on an open d shell can be several times too narrow."]}, "run_times": {"this_property": ["HSE06 single point with band energies (44 atoms, 18 k-points, bands at 6 k-points, spin-polarised): 81 s on 32 vCPUs (AMD EPYC).", "r²SCAN single point with independent-particle optics (44 atoms, 72 k-points, 36-point k-mesh for the optics, 323 bands, k·p interpolation between the k-points, spin-polarised): 1.7 min on 16 vCPUs (AMD EPYC).", "r²SCAN single point with independent-particle optics (44 atoms, 72 k-points, 1 k-point for the optics, 56 empty bands, spin-polarised): 2.3 min on 16 vCPUs (AMD EPYC).", "Together these used 1.8 vCPU-hours."]}}